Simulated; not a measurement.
{"formula": "Ta3Te2S4", "space_group": "P3m1", "property": "a calculation that gave no result", "of": {"calculation": "magnetocrystalline anisotropy", "settings": {"functional": "r2SCAN", "self-consistent": false}}, "method": {"name": "magnetocrystalline anisotropy, for the crystal as relaxed in r²SCAN+rVV10", "program": "dft"}, "notes": ["The remaining notes are on the crystal's structure and ground state.", "The magnetic orders were compared without spin–orbit coupling, which is strong on Ta, and can change which is lowest.", "r²SCAN+rVV10 can give a metal moments that are too large, or that the real one lacks, and can choose the wrong order."], "caution": "The crystal's structure or ground state is in some doubt; see the notes after the results.", "structure": {"cell": {"a": 3.388, "c": 20.205}, "sites": [["Ta", "1a", 0, 0, 0], ["Ta", "1a", 0, 0, 0.3624], ["Ta", "1b", "1/3", "2/3", 0.6647], ["Te", "1b", "1/3", "2/3", 0.0979], ["Te", "1b", "1/3", "2/3", 0.9019], ["S", "1a", 0, 0, 0.589], ["S", "1a", 0, 0, 0.7411], ["S", "1b", "1/3", "2/3", 0.2861], ["S", "1b", "1/3", "2/3", 0.4382]], "relaxed_in": "r²SCAN+rVV10", "starting_structure": "a calculated one from the Alexandria database"}, "ground_state": {"method": "r²SCAN+rVV10", "program": "dft", "energy_above_hull_meV_per_atom": 118, "magnetic_order": "ferrimagnetic", "kind_of_order_is_decided_in_this_method": false}, "notes_on_the_results": {"notes": ["The anisotropy is not settled, since the spins' response to spin–orbit coupling could not be solved.", "The remaining notes are on the crystal's structure and ground state.", "The magnetic order is undecided, since the lowest states are too close to rank with confidence.", "Spin–orbit coupling takes the ground state's density of states at the Fermi level from 0.62 to 0.83 per eV per atom. So large a change may come from a sharp peak, and is then unreliable."]}, "run_times": {"this_calculation": ["r²SCAN single point with force-theorem magnetic anisotropy, stopped by an error (9 atoms, 242 k-points, spin-polarised): 51 s on 16 vCPUs (Intel Xeon)."]}}